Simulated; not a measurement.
{"formula": "LaMg4Ir", "space_group": "Pmma", "property": "optical response and colour of a metal", "method": {"name": "r²SCAN", "program": "dft", "known_error": "In our tests on 21 metals, its reflectance near 633 nm missed the measured one by 4 percentage points in the median, but by 19 to 28 in copper, TiN and AuAl₂, and in an earlier test by 38 in VN."}, "notes": ["The spectrum is that of independent particles, without local fields or spin–orbit coupling. The free electrons' damping isn't calculated, but taken as 0.1 eV. The transitions between bands are smeared by 0.1 eV, and their lifetimes, which would smooth peaks and dips, are left out.", "A reflectance is a flat surface's at normal incidence, and the colour is that of its mirror reflection in daylight. They and ε are means over polarisations. The film is free-standing and has that mean ε, and the sunlight is AM1.5G. The sphere is far smaller than the wavelength, and a value for a range is a mean over photon energy.", "r²SCAN misplaces the f levels of La, so the transitions from or to them are unreliable.", "The lowest plasmon is taken as the first energy at which ε₁ rises through zero with an ε₂ under 2, or under 5 if that zero is sharp. The strongest peak of energy loss can lie far higher. Over 8 eV ε₁ often grazes zero, so the plasmon can be many eV wide, and another zero could have counted. Its energy hasn't been tested against measurement."], "structure": {"cell": {"a": 8.454, "b": 4.419, "c": 7.502}, "sites": [["La", "2e", 0.25, 0, 0.4158], ["Mg", "2a", 0, 0, 0], ["Mg", "2f", 0.25, 0.5, 0.0337], ["Mg", "4j", 0.0661, 0.5, 0.7062], ["Ir", "2e", 0.25, 0, 0.7815]], "relaxed_in": "r²SCAN", "starting_structure": "a calculated one from the Alexandria database"}, "values": {"unscreened_plasma_energy_of_free_electrons_eV": 3.42, "least_unscreened_plasma_energy_over_polarisations_eV": 2.71, "polarisation_of_plasmon_and_onset": "along b", "lowest_plasmon_eV": 11.16, "interband_onset_eV": null, "reflectance_percent": {"450 nm": 51, "550 nm": 54, "633 nm": 64, "650 nm": 65}, "permittivity_at_633_nm": {"ε1": -9.2, "ε2": 14}, "interband_ε2": {"0.5 eV": 76, "0.75 eV": 53, "1 eV": 38, "1.25 eV": 31, "1.5 eV": 22, "2 eV": 13, "3 eV": 10, "5 eV": 5.0}, "plasmonic_quality_−ε1/ε2_at_633_nm": 0.66, "colour_CIELAB": {"L*": 80, "a*": 5, "b*": 5, "C*": 7}, "sunlight_absorbed_by_an_opaque_piece_percent": 37, "daylight_through_a_10_nm_film_percent": 35, "width_of_hyperbolic_range_eV": 0.0, "absorption_of_a_small_sphere_in_water_um2_per_um3": {"400 to 700 nm": 23, "700 to 1350 nm": 5.2}, "mean_interband_ε2_from_800_to_2500_nm": 41}, "ground_state": {"method": "r²SCAN", "program": "dft", "energy_above_hull_meV_per_atom": 9, "magnetic_order": "none"}, "notes_on_the_results": {"notes": ["The free electrons' plasma energy is 3.42 eV (3.1 along a, 4.3 along b and 2.7 along c). The plasmon is given for light polarised along b, where the crystal conducts best. With the transitions between bands, the lowest plasmon lies at 11.16 eV, where that polarisation's ε₁ rises through zero and ε₂, with the free electrons' part, is 0.69.", "For light polarised along b, the ε₂ of the transitions between bands is already over 1 at 0.3 eV, the lowest energy that is looked at, so no onset is given. A clear window, in which it stays under 1 just above the plasmon, is looked for only where the plasmon lies under 5 eV.", "At 633 nm, depending on the polarisation, it reflects 61% along a, 68% along b and 63% along c, a contrast of 7 points.", "The absorption of a small sphere of it in water has no strong, clear peak between 0.5 and 5 eV, but rises to 103 μm² per μm³ by 5 eV. The sphere's plasmon needs ε₁ near −3.5 and a small ε₂.", "From 0.92 eV to 1.04 eV, ε₁ is negative for one polarisation and positive for another. But to count as hyperbolic it has to be larger in size than ε₂ in both, and no such range is 0.05 eV wide. Within that stretch it comes nearest at 1.00 eV, where ε is −17 + 39i along a, −25 + 33i along b and 0.72 + 45i along c."]}, "run_times": {"this_property": ["r²SCAN single point with independent-particle optics (12 atoms, 224 k-points, 112-point k-mesh for the optics, 183 bands, k·p interpolation between the k-points): 2.8 min on 4 vCPUs (AMD EPYC)."]}}